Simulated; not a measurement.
{"formula": "Ca3Zr2SnN6", "space_group": "C2/m", "property": "orbital make-up of the electronic states", "method": {"name": "r²SCAN, with Löwdin's projections of the states", "program": "our DFT code", "known_error": "In our tests on 61 crystals, our DFT code and VASP agreed within 0.05 eV on a centre and 1 point on a share nine times in ten, but another choice of orbitals often changes a share by 10 to 60% of itself, and typically moves a centre by 0.1 eV, or by 0.3 for an early metal's d and 0.7 for a metal's p."}, "notes": ["Our DFT code projects the states on free atoms' orbitals, made orthogonal by Löwdin's method, and our own script averages over energy, so counts and shares are approximate.", "A shell's centre is the mean energy of the middle 80% of its filled states, over all its element's atoms, and its marks are the means around their 10% and 90% points. Its count includes its share of the bonds, so a formally empty shell has one too.", "What a shell has below the lowest energy that is counted, as in the 2s bands of N, O and F, is left out, so its count can be short.", "Energies are from the valence-band top, and states are counted down to −12 eV, or −17 for Sn 5s. A shell may have gaps between its marks, so its centre is a mean and needn't be a level. Weight in a distant band can pull a mark far out, and the centre too.", "The shares of the highest filled and the lowest empty state are means over any states that are degenerate with them. Those within 0.3 eV can differ, since a flatter band nearby can outweigh that state.", "The rest of the states lies in shells that aren't named, such as most elements' outer s, or in no orbital, as between the atoms. Most metals' empty p shells aren't projected on, so their neighbours' counts and shares take in part of that weight.", "The empty d shell of Ca is projected on for the shares, and not for the counts.", "The d shell of Ca is wide enough to take in part of the neighbours' states, so its weight in the filled states can be too high.", "These states are calculated without spin–orbit coupling, which would split Sn 5p.", "The remaining notes are on the crystal's structure and ground state.", "The gap in r²SCAN is typically 20 to 30% too narrow, by our tests."], "structure": {"cell": {"a": 5.729, "b": 9.921, "c": 5.914, "beta": 108.83}, "sites": [["Ca", "2a", 0, 0, 0], ["Ca", "4g", 0, 0.3338, 0], ["Zr", "4h", 0, 0.1669, 0.5], ["Sn", "2d", 0, 0.5, 0.5], ["N", "4i", 0.235, 0, 0.7184], ["N", "8j", 0.2413, 0.3311, 0.7174]], "relaxed_in": "r²SCAN", "starting_structure": "a calculated one from the Alexandria database"}, "values": {"filled_shells": {"Zr 4d": {"electrons_per_atom": 2.0, "centre_eV": -2.65, "lower_mark_eV": -4.4, "upper_mark_eV": -1.3}, "Sn 5s": {"electrons_per_atom": 1.0, "centre_eV": -7.93, "lower_mark_eV": -14.1, "upper_mark_eV": -5.4}, "Sn 5p": {"electrons_per_atom": 1.2, "centre_eV": -3.56, "lower_mark_eV": -4.1, "upper_mark_eV": -2.2}, "N 2p": {"electrons_per_atom": 4.4, "centre_eV": -1.96, "lower_mark_eV": -3.9, "upper_mark_eV": -0.6}}, "shares_within_0.3_eV_of_the_valence_band_top_percent": {"N 2p": 92, "Ca 3d": 3, "Zr 4d": 2, "the rest": 3}, "shares_within_0.3_eV_of_the_conduction_band_bottom_percent": {"Zr 4d": 48, "Ca 3d": 30, "N 2p": 9, "Sn 5s": 8, "the rest": 5}, "shares_of_the_highest_filled_state_percent": {"N 2p": 96, "Zr 4d": 1, "the rest": 3}, "shares_of_the_lowest_empty_state_percent": {"Zr 4d": 47, "Ca 3d": 38, "N 2p": 6, "Sn 5s": 4, "the rest": 4}}, "ground_state": {"method": "r²SCAN", "program": "our DFT code", "energy_above_hull_meV_per_atom": 48, "magnetic_order": "none"}, "run_times": {"this_property": ["Our DFT code, r²SCAN single point with density of states, 2 runs (12 atoms, 180 k-points, 1,440-point k-mesh for the density of states): 24 to 26 s each on 16 vCPUs (AMD EPYC).", "Of these, the runs added for the analysis of the shells (methods run: r²SCAN) used 6.4 vCPU-minutes.", "Of these, the runs added for the analysis of the band edges (methods run: r²SCAN) used 6.9 vCPU-minutes.", "A calculation may also rest on runs that weren't added for it."]}}